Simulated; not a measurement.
{"formula": "PbO", "space_group": "P4/nmm", "property": "relaxed structure and ground state", "method": {"name": "PBE0", "program": "dft", "in_general": "The crystal is relaxed with density functional theory in a plane-wave PAW code, using PBE0, a hybrid functional with a quarter of exact exchange, with spin. DFT starts from a learned potential's guess (PET-MAD or PET-OMat) where that lies near the starting structure, and from the starting structure too where the guess goes far. A few collinear magnetic orders are tried wherever a moment survives, and the relaxation keeps the starting symmetry unless such an order lowers it. All this is at 0 K, for perfectly ordered crystals, without zero-point energy, spin–orbit coupling, a Hubbard U or long-range dispersion forces. Here r²SCAN relaxes each crystal first and searches its magnetic orders. PBE0 then relaxes it again on a coarser k-mesh, and its energy is corrected to the usual mesh by the change that r²SCAN shows between the two. In HSE06, where we tested it, that leaves an error of about 2 meV per atom in an insulator, and up to 20 in a metal. Where both functionals give a crystal no moments and a gap of over 0.15 eV, and r²SCAN shows that the coarser mesh displaces its structure, that is corrected in the same way.", "caveats": ["PBE0 is meant for wide gaps. In our tests, those that it put under 5 eV were 0.5 eV too wide on average, though ZnO's and AgCl's were a little too narrow.", "Spin–orbit coupling, which is left out, may narrow this gap. In our tests on 186 insulators with lead, pooled over methods from PBE and r²SCAN to hybrids and G₀W₀, it took 0.3 eV off the gap in the median, and up to 1.4."]}, "values": {"volume_Å3_per_atom": 22.13, "density_g_per_cm3": 8.37, "formation_energy_eV_per_atom": -1.08, "band_gap_eV": 3.22, "least_direct_gap_eV": 3.5, "magnetic_order": "none"}, "structure": {"origin_choice": 2, "cell": {"a": 3.978, "c": 5.594}, "sites": [["Pb", "2c", 0.25, 0.25, 0.2111], ["O", "2a", 0.75, 0.25, 0]], "relaxed_in": "PBE0", "starting_structure": "a measured one from the Crystallography Open Database", "before_relaxation": {"space_group": "P4/nmm", "origin_choice": 2, "cell": {"a": 3.974, "c": 5.022}, "sites": [["Pb", "2c", 0.25, 0.25, 0.2356], ["O", "2a", 0.75, 0.25, 0]]}}, "measured": ["Measured at 295 K: a = 3.974 Å and c = 5.022 Å (Boher et al., Journal of Solid State Chemistry, 1985; COD 9012701). The relaxed volume is 11.6% larger. In the measured cell, the relaxed fractional coordinates put every atom within 0.13 Å of its measured place."], "notes_on_the_results": {"notes": ["Relaxed PbO: space group P4/nmm, 4 atoms in the primitive cell, 22.13 Å³ per atom, 8.37 g/cm³", "Neighbours: Pb has 4 O at 2.31 Å [PbO₄, all to one side, with angles of 75 and 119°]. O has 4 Pb at 2.31 Å. The shortest Pb–Pb distance is 3.67 Å.", "The strongest bonds, judged by their lengths, form layers, and the shortest contact between those is Pb–Pb at 4.28 Å.", "Formation energy: −1.080 eV per atom, from fcc Pb (space group Fm-3m) and O₂ molecules.", "Magnetism: no moments.", "r²SCAN had relaxed the crystal to 21.19 Å³ per atom.", "Band gap (PBE0): 3.22 eV, indirect, from Γ to M. The least direct gap is 3.50 eV, at Γ. Spin–orbit coupling, which is left out, may narrow this gap. In our tests on 186 insulators with lead, pooled over methods from PBE and r²SCAN to hybrids and G₀W₀, it took 0.3 eV off the gap in the median, and up to 1.4. On this structure r²SCAN's gap is 2.12 eV, and its least direct gap is 2.38 eV. PBE0 is meant for wide gaps. In our tests, those that it put under 5 eV were 0.5 eV too wide on average, though ZnO's and AgCl's were a little too narrow."]}, "run_times": {"this_calculation": ["r²SCAN single point, 3 runs (4 atoms): from 1 s (64 k-points) to 12 s (96 k-points, spin-polarised) on 4 vCPUs, summing to 16 s.", "r²SCAN relaxation, 2 runs (4 atoms): 11 s (490 k-points, 3 steps) and 14 s (96 k-points, 9 steps) on 4 vCPUs (AMD EPYC).", "PBE0 relaxation (4 atoms, 64 k-points, 8 steps): 46 s on 16 vCPUs (AMD EPYC).", "r²SCAN single point with band energies, 2 runs (4 atoms, 96 k-points): 1 s (bands at 7 k-points) and 3 s (bands at 73 k-points) on 4 vCPUs (AMD EPYC).", "PBE0 single point with band energies (4 atoms, 108 k-points, bands at 1 k-point): 10 s on 16 vCPUs (Intel Xeon).", "Together these used 18 vCPU-minutes."]}}